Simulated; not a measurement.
{"formula": "CsHSi2O5", "space_group": "Pnma", "property": "Seebeck coefficient against doping and temperature", "of": {"carriers": "electrons"}, "method": {"name": "Boltzmann equation at a constant relaxation time, on HSE06's bands with spin–orbit coupling, as our own script fitted them to its levels and r²SCAN's", "program": "The DFT code and BoltzTraP2 26.3.1", "known_error": "In our only tests with gaps over 1 eV in r²SCAN, on three oxides and TiCoSb, whose gaps reach 2.2 eV, it fell short of all 14 measured coefficients, typically by a third. Our checks add no k-points between the lines that a note describes, so a value can occasionally be off by several times what they show, above all where many bands cross near an edge, as in a supercell."}, "notes": ["Each mass is that of one parabolic band with as many electrons and the same conductivity or Seebeck coefficient.", "The values without an axis are for grains of all orientations side by side.", "While one sign of carrier conducts, the coefficient depends on how the relaxation time changes with energy, and not on its length. The second set of values has scattering in proportion to the density of states, which in doped crystals missed measurements by more, nearly always falling short, and sometimes had the wrong sign.", "The highest power factor is sought among the dopings of 10¹⁷ to 10²¹ per cm³ that give the coefficient the carriers' own sign, and leave the Fermi level within 0.5 eV of the gap.", "Doping only moves the Fermi level in the static crystal's bands, which is crude at 10²¹ per cm³. Phonon drag and polarons are left out, and whether the crystal can be so doped or so heated isn't calculated.", "The remaining notes are on the crystal's structure and ground state.", "The gap in r²SCAN is typically 20 to 30% too narrow, by our tests."], "caution": "Some of these results are doubtful; see the notes after them.", "structure": {"cell": {"a": 4.984, "b": 8.84, "c": 12.866}, "sites": [["Cs", "4c", 0.0721, 0.25, 0.4436], ["H", "4a", 0, 0, 0], ["Si", "8d", 0.027, 0.5701, 0.1818], ["O", "4c", 0.4508, 0.25, 0.6556], ["O", "8d", 0.1036, 0.027, 0.0822], ["O", "8d", 0.221, 0.532, 0.2808]], "relaxed_in": "r²SCAN", "starting_structure": "a calculated one from the Materials Project"}, "values": {"net_doping_per_cm3": [1e+18, 1e+19, 1e+20, 1e+21], "seebeck_coefficient_microvolt_per_K": {"300 K": [-402, -211, -68, null], "600 K": [-492, -297, -124, null], "900 K": [-546, -349, -166, null]}, "seebeck_coefficient_with_scattering_by_density_of_states_microvolt_per_K": {"300 K": [-358, -171, -45, null], "600 K": [-445, -251, -88, null], "900 K": [-497, -301, -123, null]}, "seebeck_coefficient_by_axis_microvolt_per_K": {"a": {"300 K": [-401, -211, -68, null], "600 K": [-492, -296, -123, null], "900 K": [-545, -348, -165, null]}, "b": {"300 K": [-402, -211, -68, null], "600 K": [-492, -296, -123, null], "900 K": [-545, -348, -164, null]}, "c": {"300 K": [-402, -211, -69, null], "600 K": [-493, -298, -125, null], "900 K": [-548, -351, -168, null]}}, "conductivity_over_relaxation_time_1e18_per_ohm_m_s": {"300 K": [0.057, 0.56, 5.4, null], "600 K": [0.055, 0.55, 5.4, null], "900 K": [0.054, 0.54, 5.3, null]}, "conductivity_over_relaxation_time_by_axis_1e18_per_ohm_m_s": {"a": {"300 K": [0.054, 0.53, 5.1, null], "600 K": [0.052, 0.52, 5.0, null], "900 K": [0.051, 0.51, 4.9, null]}, "b": {"300 K": [0.054, 0.53, 5.1, null], "600 K": [0.052, 0.52, 5.1, null], "900 K": [0.051, 0.51, 4.9, null]}, "c": {"300 K": [0.063, 0.63, 6.0, null], "600 K": [0.062, 0.61, 6.0, null], "900 K": [0.06, 0.6, 5.9, null]}}, "fermi_level_above_the_conduction_band_bottom_eV": {"300 K": [-0.05, 0.01, 0.15, null], "600 K": [-0.17, -0.04, 0.14, null], "900 K": [-0.3, -0.11, 0.11, null]}, "conductivity_mass_in_electron_masses": {"300 K": [0.5, 0.5, 0.52, null], "600 K": [0.51, 0.51, 0.53, null], "900 K": [0.52, 0.52, 0.53, null]}, "seebeck_mass_in_electron_masses": {"300 K": [0.49, 0.49, 0.5, null], "600 K": [0.5, 0.5, 0.5, null], "900 K": [0.5, 0.5, 0.51, null]}, "highest_power_factor_over_relaxation_time_1e10_W_per_m_K2_s": {"300 K": 2.9, "600 K": 8.2, "900 K": 15}, "doping_at_that_power_factor_per_cm3": {"300 K": 3e+19, "600 K": 9e+19, "900 K": 2e+20}, "seebeck_coefficient_at_that_power_factor_microvolt_per_K": {"300 K": -133, "600 K": -128, "900 K": -130}, "gap_of_these_bands_eV": 6.6}, "ground_state": {"method": "r²SCAN", "program": "dft", "energy_above_hull_meV_per_atom": 0, "magnetic_order": "none"}, "notes_on_the_results": {"notes": ["The bands are r²SCAN's, corrected by a fit to HSE06's own levels at 35 k-points. Near the edges the fit misses a point that is left out of it by about 3 meV, on average.", "The bands have a gap of 6.60 eV, against a gap of 5.53 eV in r²SCAN with spin–orbit coupling.", "The sums count the calculated bands' states within 1.2 eV of the band edges, with BoltzTraP2's limit on the Fermi function's argument (fd._FD_XMAX) set to 60. For the second set, our script finds the mean squared velocity at each energy in bins of 0.005 meV, on up to eight randomly shifted k-meshes.", "BoltzTraP2 interpolated the bands from 414 k-points that symmetry leaves distinct, and misses further points near the edges by about 1 meV. The crystal's lattice planes lie up to 12.9 Å apart, so each k-point near a band edge was put on a line of 16 across the zone, at right angles to those planes. As a check, the sums were repeated with lines of half as many, and with a Fourier series that is smoother from one line to the next, each time with other random shifts. That changes the given tables of Seebeck coefficients and conductivities by 2% or less, with a coefficient's size taken as at least 86 μV/K and at most 500.", "A null Seebeck coefficient at one doping is where the Fermi level would lie over 0.5 eV beyond the gap, which wasn't calculated."]}, "run_times": {"this_property": ["r²SCAN+SOC single point with band energies, 5 runs (36 atoms, 24 k-points): from 21 s (bands at 6 k-points) to 92 s (bands at 59 k-points) on 16 vCPUs (Intel Xeon), summing to 4.1 min.", "Gaussian-process model of a hybrid's correction to the bands, 3 runs: 1 to 2 s each on 4 vCPUs (AMD EPYC), summing to 4 s.", "HSE06+SOC single point with band energies, 4 runs (36 atoms, 8 k-points, light settings): from 1.8 min (bands at 6 k-points) to 3.3 min (bands at 9 k-points) on 32 vCPUs (Intel Xeon), summing to 10 min.", "r²SCAN+SOC single point with band energies, 4 runs (36 atoms, 24 k-points, bands at 83 k-points): 1.7 to 4.9 min each on 16 vCPUs (Intel Xeon), summing to 13 min.", "BoltzTraP2, band interpolation and Boltzmann transport, 3 runs (36 atoms, 20 bands): from 19 s (224 irreducible k-points) to 23 s (414 irreducible k-points) on 4 vCPUs (AMD EPYC), summing to 64 s.", "Together these used 9.9 vCPU-hours."]}}